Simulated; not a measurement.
{"formula": "BiNiCrO5", "space_group": "P-1", "property": "orbital make-up of the electronic states", "method": {"name": "r²SCAN+U (U = 2.4 eV on Ni and 1 eV on Cr), with Löwdin's projections of the states", "program": "our DFT code", "known_error": "In our tests on eleven compounds of Cr to Ni, VASP's U, which acts on other orbitals than our DFT code's, gave the d states 1 to 9 points more of the valence edge, in one made the lowest empty state another band's, and moved the d states' centre up by up to 0.4 eV and the anion's p down by up to 0.6 in the five where those were compared, while another choice of orbitals often changes a share by 10 to 60% of itself."}, "notes": ["Our DFT code projects the states on free atoms' orbitals, made orthogonal by Löwdin's method, and our own script averages over energy, so counts and shares are approximate.", "A shell's centre is the mean energy of the middle 80% of its filled states, over all its element's atoms, and its marks are the means around their 10% and 90% points. Its count includes its share of the bonds, so a formally empty shell has one too.", "What a shell has below the lowest energy that is counted, as in the 2s bands of N, O and F, is left out, so its count can be short.", "Energies are from the valence-band top, and states are counted down to −12 eV, or −17 for Bi 6s. A shell may have gaps between its marks, so its centre is a mean and needn't be a level. Weight in a distant band can pull a mark far out, and the centre too.", "The U lowers the filled states of the shell that it acts on and raises the empty ones, so these figures depend on its size.", "The shares of the highest filled and the lowest empty state are means over any states that are degenerate with them. Those within 0.3 eV can differ, since a flatter band nearby can outweigh that state.", "The rest of the states lies in shells that aren't named, such as most elements' outer s, or in no orbital, as between the atoms. Most metals' empty p shells aren't projected on, so their neighbours' counts and shares take in part of that weight.", "These states are calculated without spin–orbit coupling, which would split Bi 6p.", "The remaining notes are on the crystal's structure and ground state.", "In our tests on oxides, the gap in r²SCAN with a U missed measured ones by 0.5 eV on average, and was about as often too wide as too narrow.", "r²SCAN+U can choose the wrong magnetic order, or give one to a crystal that really has none."], "caution": "The crystal's structure or ground state is in some doubt; see the notes after the results.", "values": {"filled_shells": {"Bi 6s": {"electrons_per_atom": 1.7, "centre_eV": -9.45, "lower_mark_eV": -11.2, "upper_mark_eV": -2.7}, "Bi 6p": {"electrons_per_atom": 1.4, "centre_eV": -4.78, "lower_mark_eV": -6.7, "upper_mark_eV": -2.0}, "Ni 3d": {"electrons_per_atom": 8.2, "centre_eV": -3.66, "lower_mark_eV": -6.3, "upper_mark_eV": -2.0}, "Cr 3d": {"electrons_per_atom": 3.9, "centre_eV": -4.69, "lower_mark_eV": -6.5, "upper_mark_eV": -1.0}, "O 2p": {"electrons_per_atom": 4.9, "centre_eV": -4.12, "lower_mark_eV": -6.4, "upper_mark_eV": -2.0}}, "shares_within_0.3_eV_of_the_valence_band_top_percent": {"Cr 3d": 45, "O 2p": 43, "Ni 3d": 4, "Bi 6p": 3, "the rest": 4}, "shares_within_0.3_eV_of_the_conduction_band_bottom_percent": {"Cr 3d": 52, "O 2p": 35, "Bi 6p": 4, "Ni 3d": 3, "the rest": 5}, "shares_of_the_highest_filled_state_percent": {"O 2p": 48, "Cr 3d": 43, "Ni 3d": 3, "Bi 6p": 1, "the rest": 4}, "shares_of_the_lowest_empty_state_percent": {"Cr 3d": 54, "O 2p": 30, "Bi 6p": 8, "Ni 3d": 3, "the rest": 6}, "other_spins_edge_below_the_valence_band_top_eV": 1.15, "other_spins_edge_above_the_conduction_band_bottom_eV": 0.94, "top_and_bottom_have_opposite_spins": false}, "structure": {"cell": {"a": 5.22, "b": 6.76, "c": 6.804, "alpha": 111.32, "beta": 106.32, "gamma": 96.34}, "sites": [["Bi", "2i", 0.1029, 0.2636, 0.0321], ["Ni", "2i", 0.3312, 0.8593, 0.7372], ["Cr", "2i", 0.34, 0.3119, 0.6095], ["O", "2i", 0.0809, 0.2773, 0.3748], ["O", "2i", 0.2369, 0.1412, 0.7229], ["O", "2i", 0.2692, 0.9961, 0.0524], ["O", "2i", 0.3676, 0.735, 0.4283], ["O", "2i", 0.4136, 0.5835, 0.7948]], "relaxed_in": "r²SCAN+U (U = 2.4 eV on Ni and 1 eV on Cr)", "starting_structure": "a calculated one from the Open Quantum Materials Database"}, "ground_state": {"method": "r²SCAN+U", "program": "our DFT code", "energy_above_hull_meV_per_atom": 50, "magnetic_order": "ferrimagnetic"}, "notes_on_the_results": {"notes": ["The remaining notes are on the crystal's structure and ground state.", "The electrons with a U may settle in several states, and this is the lowest that a search found in this cell."]}, "run_times": {"this_property": ["Our DFT code, r²SCAN+U single point with density of states (16 atoms, 150 k-points, 1,080-point k-mesh for the density of states, spin-polarised): 2.6 min on 16 vCPUs (AMD EPYC)."]}}